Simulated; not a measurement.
{"formula": "Ca2Pt2Ga", "space_group": "Immm", "property": "orbital make-up of the electronic states", "method": {"name": "r²SCAN, with Löwdin's projections of the states", "program": "our DFT code", "known_error": "In our tests on 61 crystals, our DFT code and VASP agreed within 0.05 eV on a centre and 1 point on a share nine times in ten, but another choice of orbitals often changes a share by 10 to 60% of itself, and typically moves a centre by 0.1 eV, or by 0.3 for an early metal's d and 0.7 for a metal's p."}, "notes": ["Our DFT code projects the states on free atoms' orbitals, made orthogonal by Löwdin's method, and our own script averages over energy, so counts and shares are approximate.", "A shell's centre is the mean energy of the middle 80% of its filled states, over all its element's atoms, and its marks are the means around their 10% and 90% points. Its count includes its share of the bonds, so a formally empty shell has one too.", "Energies are from the Fermi level, and states are counted down to −12 eV, or −17 for Ga 4s and Ga 4p. A shell may have gaps between its marks, so its centre is a mean and needn't be a level. Weight in a distant band can pull a mark far out, and the centre too.", "Densities of states are of both spins, and are converged to about 5%, except beside narrow peaks and in dips. Those at the Fermi level are averaged over about 0.1 eV, so beside a steep edge they take in its tail.", "The rest of the states lies in shells that aren't named, such as most elements' outer s, or in no orbital, as between the atoms. Most metals' empty p shells aren't projected on, so their neighbours' counts and shares take in part of that weight.", "The empty d shell of Ca is projected on for the shares, and not for the counts.", "The d shell of Ca is wide enough to take in part of the neighbours' states, so its weight at the Fermi level can be too high.", "These states are calculated without spin–orbit coupling, which would split Pt 5d."], "structure": {"cell": {"a": 4.192, "b": 5.671, "c": 8.882}, "sites": [["Ca", "4i", 0, 0, 0.3046], ["Pt", "4g", 0, 0.2547, 0], ["Ga", "2b", 0, 0.5, 0.5]], "relaxed_in": "r²SCAN", "starting_structure": "a calculated one from the Alexandria database"}, "values": {"filled_shells": {"Pt 5d": {"electrons_per_atom": 9.2, "centre_eV": -3.36, "lower_mark_eV": -4.7, "upper_mark_eV": -2.0}, "Ga 4s": {"electrons_per_atom": 1.5, "centre_eV": -6.6, "lower_mark_eV": -8.5, "upper_mark_eV": -1.4}, "Ga 4p": {"electrons_per_atom": 2.6, "centre_eV": -3.07, "lower_mark_eV": -5.5, "upper_mark_eV": -0.3}}, "states_at_the_fermi_level_per_eV_per_atom": 0.4, "mean_states_per_eV_per_atom_in_ranges_from_the_fermi_level": {"−1.5 to 0 eV": 0.36, "−0.3 to 0 eV": 0.41, "0 to 0.3 eV": 0.38, "0 to 1.5 eV": 0.5}, "shares_at_the_fermi_level_percent": {"Ga 4p": 38, "Ca 3d": 21, "Pt 5d": 18, "Ga 4s": 2, "the rest": 20}, "states_at_the_fermi_level_per_eV_per_atom_of_its_element": {"Ca 3d": 0.21, "Pt 5d": 0.18, "Ga 4s": 0.048, "Ga 4p": 0.75}}, "ground_state": {"method": "r²SCAN", "program": "our DFT code", "energy_above_hull_meV_per_atom": 25, "magnetic_order": "none"}, "notes_on_the_results": {"notes": ["Within 1.5 eV of the Fermi level the density of states, per eV and atom and averaged over about 0.1 eV, is highest (0.85) at the upper end of that range. Within 1.5 eV of the Fermi level it is lowest (0.31) at −1.00 eV.", "The remaining notes are on the crystal's structure and ground state.", "The crystal lies 25 meV per atom above another structure of this formula, one from the Materials Project in space group C2/c."]}, "run_times": {"this_property": ["Our DFT code, r²SCAN single point with density of states, 2 runs (5 atoms, 9×9×9 k-mesh, 17×17×17 k-mesh for the density of states): 13 to 26 s each on 16 vCPUs.", "Of these, the runs added for the analysis of the shells (methods run: r²SCAN) used 3.5 vCPU-minutes.", "Of these, the runs added for the analysis of the Fermi level (methods run: r²SCAN) used 6.9 vCPU-minutes.", "A calculation may also rest on runs that weren't added for it."]}}